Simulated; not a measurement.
{"formula": "KCuZrS3", "space_group": "Cmcm", "property": "spin–orbit splittings at the band edges", "method": {"name": "r²SCAN with spin–orbit coupling", "program": "dft", "known_error": "In our tests on 11 semiconductors with no atom heavier than tellurium, r²SCAN's split-off energies were typically 5% under the measured ones (in Carrier and Wei, arXiv:cond-mat/0403409), while its gaps are usually too narrow, and its spin splittings have had only one test against measurement (Sakano et al., arXiv:1205.3005)."}, "notes": ["The bands, and so the gap, were made self-consistent with spin–orbit coupling, with no atom moved.", "The crystal has an inversion, which with time reversal keeps every level twofold, so no band's spins are split.", "Coordinates of k are in the reciprocal axes of the conventional cell.", "The remaining notes are on the crystal's structure and ground state.", "r²SCAN puts Cu's and Ag's filled d levels too high, so such a compound's gap is typically 0.6 to 1.1 eV too narrow, and can close."], "values": {"r²SCAN_gap_without_the_coupling_eV": 0.85, "r²SCAN_gap_with_the_coupling_eV": 0.85, "valence_top_at": "Γ", "conduction_bottom_at": "zone-boundary point k = (0, 1, 0)", "valence_spin_splitting_meV": 0, "valence_spin_splitting_coefficient_α_eV_Å": 0, "conduction_spin_splitting_meV": 0, "conduction_spin_splitting_coefficient_α_eV_Å": 0}, "measured": ["Measured: band gap 1.4 eV (powder, diffuse reflectance).", "Measured: optical gap 1.4 eV (at an unstated temperature, by diffuse reflectance, on a powder)."], "structure": {"cell": {"a": 3.753, "b": 14.108, "c": 9.807}, "sites": [["K", "4c", 0, 0.2557, 0.25], ["Cu", "4c", 0, 0.5342, 0.25], ["Zr", "4a", 0, 0, 0], ["S", "4c", 0, 0.9368, 0.25], ["S", "8f", 0, 0.379, 0.5544]], "relaxed_in": "r²SCAN", "starting_structure": "a calculated one from the Materials Project"}, "ground_state": {"method": "r²SCAN", "program": "dft", "energy_above_hull_meV_per_atom": 0, "magnetic_order": "none"}, "notes_on_the_results": {"notes": ["Without the coupling, neither edge is a threefold level that lies clear of the other bands, so no split-off energy is given."]}, "run_times": {"this_property": ["r²SCAN+SOC single point with band energies (12 atoms, 81 k-points, with a search for the band edges over many further k-points): 15 s on 16 vCPUs (AMD EPYC)."]}}